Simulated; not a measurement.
{"formula": "CdGeN2", "space_group": "I-42d", "property": "surface energy and band edges", "of": {"face": "(1 0 1)", "terminations": ["Cd, with N at 0.53 Å beneath it as cut", "N, with Ge at 0.24 Å beneath it as cut"]}, "method": {"name": "r²SCAN on a slab", "program": "dft"}, "notes": ["The cut breaks 12.3 Cd–N (2.27 Å) and 4.1 Ge–N (1.86 Å) bonds per nm², for the two new faces together.", "The slab's two sides differ, so its energy and stress are their means, and any pair of numbers is in the order of the terminations.", "The slab is bare and stoichiometric. A learned potential (PET-OMat) chose its cut.", "The remaining notes are on the crystal's structure and ground state.", "The gap in r²SCAN is typically 20 to 30% too narrow, by our tests."], "caution": "Some of these results are doubtful; see the notes after them.", "structure": {"cell": {"a": 4.92, "c": 8.624}, "sites": [["Cd", "4a", 0, 0, 0], ["Ge", "4b", 0, 0, 0.5], ["N", "8d", 0.3186, 0.25, 0.125]], "relaxed_in": "r²SCAN", "starting_structure": "a calculated one from the Materials Project", "slab": {"atoms": 40, "thickness_A": 21.4, "surface_cell": {"a": 4.92, "b": 5.54, "gamma": 116.4}}}, "values": {"mean_surface_energy_J_per_m2": null, "ionisation_energy_eV": null, "electron_affinity_eV": null}, "ground_state": {"method": "r²SCAN", "program": "dft", "energy_above_hull_meV_per_atom": 10, "magnetic_order": "none"}, "notes_on_the_results": {"notes": ["As cut, the slab has an electric field inside, from a polar cut or from charge that passes between its sides, and it wasn't relaxed. Another termination of this face needn't have one. Such a field tilts a slab's levels, and makes its energy depend on its thickness. So its figures are unreliable, and none is given as a value.", "The remaining notes are on the crystal's structure and ground state.", "The crystal lies 10 meV per atom above another structure of this formula, one from the Materials Project in space group Pna2_1."], "on_the_method": {"known_error": "None applies, since it gives no value."}}, "run_times": {"this_property": ["The learned potential PET-OMat, first guess at the structure, which DFT may not use (8 atoms): 8 s on 4 vCPUs (Intel Xeon).", "The learned potential PET-OMat, screening and relaxations of candidate slabs, 3 runs (at most 128 atoms): from 81 s (1 face) to 7.6 min (13 faces) on 16 vCPUs (AMD EPYC), summing to 11 min.", "r²SCAN relaxation in a fixed cell, 6 runs (cell with vacuum): from 13 s (24 atoms, 9 k-points, 5 steps) to 3.1 min (48 atoms, 8 k-points, 22 steps) on 16 vCPUs (Intel Xeon), summing to 6.2 min.", "r²SCAN single point, 10 runs: from 9 s (8 atoms, 288 k-points) to 66 s (8 atoms, 1,760 k-points) on 4 vCPUs, summing to 3.7 min.", "r²SCAN single point, 10 runs: from 15 s (24 atoms, 36 k-points, cell with vacuum) to 6.2 min (80 atoms, 70 k-points, cell with vacuum) on 16 vCPUs (Intel Xeon), summing to 16 min.", "r²SCAN single point with band energies, 3 runs (cell with vacuum): from 49 s (40 atoms, 16 k-points, bands at 38 k-points) to 2.0 min (80 atoms, 15 k-points, bands at 18 k-points) on 16 vCPUs (Intel Xeon), summing to 4.8 min.", "r²SCAN single point with band energies, 2 runs (8 atoms, bands at 1 k-point): 7 s (75 k-points) and 9 s (128 k-points) on 4 vCPUs (Intel Xeon).", "HSE06 single point with band energies (8 atoms, 128 k-points, bands at 1 k-point): 14 s on 16 vCPUs (AMD EPYC).", "HSE06 single point, 3 runs (cell with vacuum): from 64 s (24 atoms, 16 k-points) to 4.3 min (48 atoms, 6 k-points) on 16 vCPUs (Intel Xeon), summing to 6.8 min.", "Together these used 12 vCPU-hours.", "These runs were for 5 cuts of its faces together."]}}